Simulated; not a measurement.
{"formula": "LaBiCu2O2Te2", "space_group": "P4mm", "property": "second-order optical susceptibility", "method": {"name": "r²SCAN perturbation theory to third order, for the electrons at low frequency with the ions held", "program": "The DFT code, with our own scripts for the figures over directions", "known_error": "The error of these figures isn't known, since our tests against measurement counted no such run."}, "notes": ["The response has local fields but no excitons, and keeps r²SCAN's own gap, which is about 0.3 eV on its k-mesh, though a mesh can miss the band edges.", "Copper's filled 3d levels lie too high in r²SCAN, which often makes the gap far too narrow, so the electrons' response may be several times too large.", "Where a cation has a lone pair, as Pb, Bi and Sn can, r²SCAN can greatly overstate the polar distortion, as it did in PbTiO₃ and Sn₂P₂S₆.", "The remaining notes are on the crystal's structure and ground state.", "r²SCAN puts Cu's and Ag's filled d levels too high, so such a compound's gap is typically 0.6 to 1.1 eV too narrow, and can close.", "With spin–orbit coupling a gap in r²SCAN is usually too narrow, so it needn't be nearer the real one than the gap without."], "caution": "Some of these results are doubtful; see the notes after them.", "values": {"powder_d_pm_per_V": null, "largest_d_with_pump_and_harmonic_polarised_alike_pm_per_V": null}, "structure": {"cell": {"a": 4.113, "c": 9.483}, "sites": [["La", "1a", 0, 0, 0], ["Bi", "1b", 0.5, 0.5, 0.2513], ["Cu", "2c", 0.5, 0, 0.6305], ["O", "2c", 0.5, 0, 0.1307], ["Te", "1a", 0, 0, 0.4556], ["Te", "1b", 0.5, 0.5, 0.8058]], "relaxed_in": "r²SCAN", "starting_structure": "a calculated one from the Open Quantum Materials Database"}, "ground_state": {"method": "r²SCAN", "program": "dft", "energy_above_hull_meV_per_atom": 60, "magnetic_order": "none"}, "notes_on_the_results": {"notes": ["This run failed a check, so its figures are only in these notes, as calculated, and aren't given as values. In r²SCAN the gap is only 0.24 eV, under our limit of 0.3 eV, below which a response of third order may be far off. In r²SCAN the least direct gap is only 0.31 eV, under our limit of 0.7 eV, below which a response of third order depends strongly on the gap, and may not be converged.", "d = χ⁽²⁾/2 in pm/V, with x, y and z along a, b and c: d₃₁ = +914, d₃₃ = −137, and symmetry gives the rest.", "Kurtz and Perry's root mean square over orientations, as for a powder, is 881 pm/V. With the pump and its harmonic polarised alike, d reaches 1030 pm/V, at θ = 56° from z, at any φ.", "The electrons' refractive index at low frequency is 3.896 for light polarised across c and 3.274 along it. Miller's ratio, the powder's d over the cube of the mean susceptibility of 12.7, is 0.431 pm/V. The run bounds its own numerical error at 2.17 pm/V in an entry of d.", "A polar vibration, at 12 cm⁻¹, is too near zero to tell whether the crystal would distort.", "Spin–orbit coupling, which this response leaves out, closes the crystal's calculated gap, and if it closes the real one these values don't hold.", "The remaining notes are on the crystal's structure and ground state.", "In a separate calculation of its elastic constants at 0 K, a strain lowered the structure's energy, so it came out mechanically unstable. These values are for it undistorted."]}, "run_times": {"this_property": ["r²SCAN DFPT Raman tensors and χ⁽²⁾ with their ground state (8 atoms, 108 k-points, 2,420-point k-mesh for the density and further k-points of its own for the field's response): 11 min on 16 vCPUs (AMD EPYC)."]}}